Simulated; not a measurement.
{"formula": "CuAsSe2", "space_group": "Pnma", "property": "spin–orbit splittings at the band edges", "method": {"name": "r²SCAN with spin–orbit coupling", "program": "dft", "known_error": "In our tests on 11 semiconductors with no atom heavier than tellurium, r²SCAN's split-off energies were typically 5% under the measured ones (in Carrier and Wei, arXiv:cond-mat/0403409), while its gaps are usually too narrow, and its spin splittings have had only one test against measurement (Sakano et al., arXiv:1205.3005)."}, "notes": ["The bands, and so the gap, were made self-consistent with spin–orbit coupling, with no atom moved.", "The crystal has an inversion, which with time reversal keeps every level twofold, so no band's spins are split.", "Coordinates of k are in the reciprocal axes of the conventional cell.", "The remaining notes are on the crystal's structure and ground state.", "r²SCAN+rVV10 puts Cu's and Ag's filled d levels too high, so such a compound's gap is typically 0.6 to 1.1 eV too narrow, and can close."], "values": {"r²SCAN_gap_without_the_coupling_eV": 0.34, "r²SCAN_gap_with_the_coupling_eV": 0.33, "valence_top_at": "near k = (0.17, 0, 0)", "conduction_bottom_at": "near k = (0.42, 0, 0)", "valence_spin_splitting_meV": 0, "valence_spin_splitting_coefficient_α_eV_Å": 0, "conduction_spin_splitting_meV": 0, "conduction_spin_splitting_coefficient_α_eV_Å": 0}, "structure": {"cell": {"a": 6.182, "b": 3.814, "c": 14.755}, "sites": [["Cu", "4c", 0.2391, 0.25, 0.173], ["As", "4c", 0.2504, 0.25, 0.9332], ["Se", "4c", 0.1338, 0.25, 0.5927], ["Se", "4c", 0.3565, 0.25, 0.3269]], "relaxed_in": "r²SCAN+rVV10", "starting_structure": "a calculated one from the Open Quantum Materials Database"}, "ground_state": {"method": "r²SCAN+rVV10", "program": "dft", "energy_above_hull_meV_per_atom": 23, "magnetic_order": "none"}, "notes_on_the_results": {"notes": ["Without the coupling, neither edge is a threefold level that lies clear of the other bands, so no split-off energy is given."]}, "run_times": {"this_property": ["r²SCAN single point, 2 runs (16 atoms): 14 s (24 k-points) and 31 s (112 k-points) on 4 vCPUs (AMD EPYC).", "r²SCAN single point with band energies (16 atoms, 80 k-points, bands at 103 k-points): 22 s on 16 vCPUs (AMD EPYC).", "r²SCAN single point with band energies (16 atoms, 80 k-points, bands at 22 k-points): 35 s on 4 vCPUs (AMD EPYC).", "r²SCAN+SOC single point with band energies (16 atoms, 48 k-points, with a search for the band edges over many further k-points): 27 s on 16 vCPUs (AMD EPYC).", "Together these used 18 vCPU-minutes."]}}